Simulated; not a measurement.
{"formula": "NaTl2NpCl8", "space_group": "P2/m", "property": "relaxed structure and formation energy", "method": {"name": "r²SCAN+rVV10", "program": "dft", "known_error": "On compounds of Pa to Cm in our tests, with or without rVV10, it missed over 50 measured formation enthalpies by 0.07 to 0.08 eV per atom and 147 volumes by 2.2% on average."}, "notes": ["A learned potential took the relaxation's first steps, and DFT finished it. No distortion of lower symmetry was looked for, except any that an order of spins or orbitals brings, so the crystal may be unstable against one.", "The values with spin–orbit coupling rest on a further run, with no atom moved and the spins started along c. All the others leave it out. With Pa to Cm we haven't tested the coupling's effect on the formation energy against measurement, and it can differ much between functionals and between programs.", "The hull is built from a list of measured and predicted phases of these elements, in the same method. Most of those were relaxed by a learned potential and then loosely by DFT, which in a few left the potential's cell as it was.", "In our tests the cohesive energies of Th to Cm missed by up to 1 eV per atom.", "Without spin–orbit coupling, which lowers free atoms of Tl, Pb, Bi and Po, the cohesive energy is too high.", "A label such as Cl1 counts that element's sites, in the structure's order.", "The formation energy is relative to bcc Na, hcp Tl, α-Np and Cl₂ molecules.", "Our list of phases has no other structure of this formula, so none was compared.", "A partly filled 5f shell has several states in r²SCAN, and a calculation can end in one that is up to 0.1 eV per atom above the lowest, with another gap and another ranking of the magnetic orders.", "The moments on neptunium are the spins alone, without the orbital moment, which opposes the spin and is usually as large or larger. The real moments on neptunium, and their order, may be quite different, or they may vanish.", "Neptunium has no stable isotope, so this crystal is radioactive.", "r²SCAN+rVV10 can give a metal moments that are too large, or that the real one lacks, and can choose the wrong order."], "caution": "Some of these results are doubtful; see the notes after them.", "structure": {"cell": {"a": 6.473, "b": 8.554, "c": 6.645, "beta": 91.97}, "sites": [["Na", "1a", 0, 0, 0], ["Tl", "2l", 0.5, 0.2424, 0.5], ["Np", "1b", 0, 0.5, 0], ["Cl", "2m", 0.2555, 0, 0.3375], ["Cl", "2n", 0.2091, 0.5, 0.3394], ["Cl", "4o", 0.2341, 0.2743, 0.8725]], "relaxed_in": "r²SCAN+rVV10", "before_relaxation": {"source": "a calculated one from the Alexandria database", "space_group": "P2/m", "cell": {"a": 6.934, "b": 9.07, "c": 6.942, "beta": 94.89}, "sites": [["Na", "1a", 0, 0, 0], ["Tl", "2l", 0.5, 0.2316, 0.5], ["Np", "1b", 0, 0.5, 0], ["Cl", "2m", 0.2598, 0, 0.3093], ["Cl", "2n", 0.1916, 0.5, 0.3246], ["Cl", "4o", 0.2169, 0.2984, 0.8837]]}}, "values": {"formation_energy_eV_per_atom": -1.658, "energy_above_hull_meV_per_atom": 108, "cohesive_energy_eV_per_atom": 3.43, "band_gap_eV": 0.0, "states_at_fermi_level_per_eV_per_atom": 0.18, "unenhanced_sommerfeld_coefficient_mJ_per_K2_per_mol_of_atoms": 0.44, "density_g_per_cm3": 4.3, "volume_Å3_per_atom": 30.64, "magnetic_order": "ferromagnetic", "kind_of_order_is_decided_in_this_method": false, "net_moment_μB_per_formula_unit": 2.01, "formation_energy_with_spin_orbit_eV_per_atom": -1.63, "band_gap_with_spin_orbit_eV": 0.0, "states_at_fermi_level_with_spin_orbit_per_eV_per_atom": 0.2, "dimensions_of_bonding": 3, "is_polar": false, "nearest_neighbours_Å": {"Np–Cl": 2.59, "Na–Cl": 2.74, "Tl–Cl": 2.8}, "neighbours": {"Na": "6 Cl (2 at 2.74 and 4 at 2.93 Å) [NaCl₆ octahedron, angles 74 to 106°]", "Tl": "6 Cl (2 at 2.80, 2 at 3.07 and 2 at 3.08 Å) [TlCl₆ octahedron, angles 82 to 95°]", "Np": "6 Cl (2 at 2.59 and 4 at 2.61 Å) [NpCl₆ octahedron, angles 85 to 95°]", "Cl1": "1 Na at 2.74 Å and 2 Tl at 2.80 Å", "Cl2": "1 Np at 2.59 Å and 2 Tl at 3.07 Å", "Cl3": "1 Np at 2.61 Å, 1 Na at 2.93 Å and 1 Tl at 3.08 Å"}, "lowest_mixture_of_other_formulas": [{"formula": "Tl2NpCl6", "space_group": "P2_1/c", "share_of_atoms": 0.562, "formation_energy_eV_per_atom": -1.813, "structure_is_from": "Alexandria"}, {"formula": "Na2NpCl6", "space_group": "P4_2/mnm", "share_of_atoms": 0.188, "formation_energy_eV_per_atom": -2.19, "structure_is_from": "Alexandria"}, {"formula": "Na3TlCl6", "space_group": "P-31c", "share_of_atoms": 0.139, "formation_energy_eV_per_atom": -1.665, "structure_is_by_analogy": true}, {"formula": "TlCl3", "space_group": "C2/m", "share_of_atoms": 0.111, "formation_energy_eV_per_atom": -0.939, "structure_is_from": "the Materials Project"}], "energy_above_that_mixture_meV_per_atom": 108}, "notes_on_the_results": {"notes": ["The states at the Fermi level are averaged over about 0.1 eV. Its bands overlap so little that this average may be what gives it most of them, so they and the Sommerfeld coefficient are only rough.", "Another state ties with parallel spins, which are shown by convention.", "Through its 6 Cl, Na shares edges with 2 Np, and corners with 8 Tl. Through its 6 Cl, Tl shares edges with 2 Tl, and corners with 4 Na and 4 Np. Through its 6 Cl, Np shares edges with 2 Na, and corners with 8 Tl.", "The crystal's strongest bonds, judged by their lengths, formed layers before its relaxation, and now form a three-dimensional network. A bond that joins them, Tl–Cl, has shortened from 3.49 to 3.08 Å.", "The magnetic order is undecided, since the lowest states are too close to rank with confidence.", "It has no gap, as the valence and conduction bands overlap, by at least 0.06 eV. r²SCAN puts the filled 5f levels of neptunium too high and the empty ones too low, which can close a gap, and then makes its magnetic order unreliable. Such salts are usually insulators, so the real crystal may well have a gap.", "With spin–orbit coupling it has no gap, as the valence and conduction bands, of both spins together, overlap by at least 0.10 eV. Without it there is none, as they overlap by at least 0.06 eV. The two overlaps come from different k-points, so a change in them needn't all be the coupling's."]}, "run_times": {"relaxation_and_ground_state": ["The learned potential PET-OMat, first guess at the structure, which DFT may not use (12 atoms): 10 s on 4 vCPUs (AMD EPYC).", "r²SCAN+rVV10 single point, 2 runs (12 atoms): 44 s (60 k-points, light settings) and 12 min (24 k-points, spin-polarised) on 4 vCPUs (Intel Xeon).", "r²SCAN+rVV10 single point, 20 runs (spin-polarised, light settings): from 19 s (12 atoms, 60 k-points) to 4.6 min (24 atoms, 24 k-points) on 16 vCPUs, summing to 32 min.", "r²SCAN+rVV10 relaxation, 5 runs (spin-polarised): from 3.0 min (12 atoms, 96 k-points, 2 steps) to 11 min (24 atoms, 128 k-points, 4 steps) on 16 vCPUs (Intel Xeon), summing to 33 min.", "r²SCAN+rVV10 single point with band energies, 3 runs (12 atoms, 256 k-points, spin-polarised): from 93 s (bands at 15 k-points) to 2.7 min (bands at 176 k-points) on 16 vCPUs (Intel Xeon), summing to 6.6 min.", "r²SCAN+rVV10 single point with density of states (12 atoms, 60 k-points, 480-point k-mesh for the density of states, spin-polarised): 69 s on 16 vCPUs (Intel Xeon).", "r²SCAN+rVV10+SOC single point with density of states (12 atoms, 60 k-points, 480-point k-mesh for the density of states): 6.8 min on 16 vCPUs (Intel Xeon).", "r²SCAN+rVV10+SOC single point with band energies (12 atoms, 60 k-points, bands at 19 k-points): 3.5 min on 16 vCPUs (Intel Xeon).", "Together these used 23 vCPU-hours."]}}